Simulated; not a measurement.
{"formula": "KCu3S2", "space_group": "C2/m", "property": "relaxed structure and ground state", "method": {"name": "r²SCAN+D4", "program": "dft", "in_general": "The crystal is relaxed with density functional theory in a plane-wave PAW code, using r²SCAN+D4, with spin. That is r²SCAN, a meta-GGA functional, with the D4 correction for dispersion forces. DFT starts from a learned potential's guess (PET-MAD or PET-OMat) where that lies near the starting structure, and from the starting structure too where the guess goes far. A few collinear magnetic orders are tried wherever a moment survives, and the relaxation keeps the starting symmetry unless such an order lowers it. All this is at 0 K, for perfectly ordered crystals, without zero-point energy, spin–orbit coupling or a Hubbard U. D4 adds an attraction between pairs of atoms, whose strength goes by their elements, their numbers of neighbours and their estimated charges, and a term for triples. For many elements the pairs' strength can change abruptly with the number of neighbours, which put steps of up to 40 meV per atom in the energies of their measured crystals as we scaled the cells. Such steps turned up with Be, Na, Mg, K, Ca, Cr, Mn, Fe, Co, Ni, Rb, Sr, Tc, Ru, Pd, In, Sn, Cs, Ba, Eu, Re, Os, Tl and Pb, though seldom with some of them. Smaller ones, of up to about 7 meV per atom, also turned up with some of the other elements, most often Mo and W."}, "notes": ["The dispersion term of r²SCAN+D4 can change abruptly with an atom's number of neighbours. As we scaled measured crystals' cells, this put steps of up to 12 meV per atom in the energies of some with K. We didn't check this crystal or its elements' references for such a step. One could make its cell and energy wrong."], "structure": {"cell": {"a": 14.446, "b": 3.848, "c": 8.181, "beta": 113.04}, "sites": [["K", "4i", 0.1342, 0, 0.0434], ["Cu", "4i", 0.0642, 0, 0.4109], ["Cu", "4i", 0.3101, 0, 0.5787], ["Cu", "4i", 0.4062, 0, 0.3603], ["S", "4i", 0.1939, 0, 0.6923], ["S", "4i", 0.4775, 0, 0.7616]], "relaxed_in": "r²SCAN+D4", "starting_structure": "a measured one from the Crystallography Open Database", "before_relaxation": {"space_group": "C2/m", "cell": {"a": 14.773, "b": 3.946, "c": 8.182, "beta": 113.5}, "sites": [["K", "4i", 0.1346, 0, 0.0433], ["Cu", "4i", 0.0606, 0, 0.4021], ["Cu", "4i", 0.3116, 0, 0.5735], ["Cu", "4i", 0.4036, 0, 0.3564], ["S", "4i", 0.1953, 0, 0.6847], ["S", "4i", 0.4796, 0, 0.7605]]}}, "values": {"volume_Å3_per_atom": 17.44, "density_g_per_cm3": 4.66, "formation_energy_eV_per_atom": -0.557, "band_gap_eV": 0.8, "least_direct_gap_eV": 0.87, "magnetic_order": "none"}, "measured": ["Measured at an unlisted temperature: a = 14.773 Å, b = 3.946 Å, c = 8.182 Å and β = 113.50° (Zeitschrift für Naturforschung B 32, 11, 1977; COD 7221193). The relaxed volume is 4.3% smaller. In the measured cell, the relaxed fractional coordinates put every atom within 0.08 Å of its measured place."], "notes_on_the_results": {"notes": ["Relaxed KCu₃S₂: space group C2/m, 12 atoms in the primitive cell, 17.44 Å³ per atom, 4.66 g/cm³", "Neighbours: K has 7 S at 3.17 to 3.31 Å. Cu1 has 3 S (2 at 2.32 and 1 at 2.33 Å) and 7 Cu at 2.60 to 2.89 Å. Cu2 has 2 S at 2.21 and 2.29 Å (120° apart) and 5 Cu (2 at 2.57, 2 at 2.62 and 1 at 2.66 Å) [2 more S at 2.92 Å]. Cu3 has 3 S (1 at 2.27 and 2 at 2.34 Å) and 6 Cu at 2.60 to 2.89 Å [1 more S at 3.03 Å]. S1 has 4 Cu (1 at 2.21, 1 at 2.33 and 2 at 2.34 Å) and 3 K (2 at 3.22 and 1 at 3.31 Å). S2 has 4 Cu (1 at 2.27, 1 at 2.29 and 2 at 2.32 Å) and 4 K (2 at 3.17 and 2 at 3.30 Å) [SCu₄K₄ square antiprism]. The shortest K–Cu distance is 3.46 Å and K–K 3.66 Å.", "Formation energy: −0.557 eV per atom, from bcc K (space group Im-3m), fcc Cu (space group Fm-3m) and orthorhombic S₈ (space group Fddd).", "Magnetism: no moments survive from a start with parallel spins.", "Band gap (r²SCAN+D4): 0.80 eV, indirect, from the zone-boundary point k = (1, 0, −0.5) to Γ. The least direct gap is 0.87 eV, at Γ. Here k is in the reciprocal axes of the conventional cell."]}, "run_times": {"this_calculation": ["r²SCAN+D4 single point, 2 runs (12 atoms): 17 s (48 k-points, spin-polarised) and 22 s (200 k-points) on 4 vCPUs.", "r²SCAN+D4 single point (12 atoms, 288 k-points): 22 s on 16 vCPUs (Intel Xeon).", "r²SCAN+D4 relaxation (12 atoms, 96 k-points, 6 steps): 18 s on 16 vCPUs (Intel Xeon).", "r²SCAN+D4 single point with band energies (12 atoms, 108 k-points, bands at 183 k-points): 11 s on 16 vCPUs (AMD EPYC).", "r²SCAN+D4 single point with band energies (12 atoms, 108 k-points, bands at 21 k-points): 19 s on 4 vCPUs (AMD EPYC).", "Together these used 17 vCPU-minutes."]}}